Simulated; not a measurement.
{"material": "amorphous Al₀.₉Y₀.₁O₁.₅ on monolayer MoS₂", "family": "amorphous insulators on monolayer channels", "design": {"channel": "MoS2", "host": "Al", "guest": "Y", "share": 0.1, "nitrogen": 0}, "what": "one periodic stack of amorphous Al₀.₉Y₀.₁O₁.₅ and monolayer MoS₂, with two interfaces", "formula": "Al47Mo12Y5H8O82S24", "method": "A stack is periodic, with one perfect trigonal prismatic sheet of 12 formula units between the two faces of a film of the insulator. The film was melted and quenched alone by the learned potential PET-MAD, with every mass set to 25 u, and four hydrogens on each face, which extra anions balance (two H₂O in an oxide). Restraints kept it within 21 Å, the anions apart, and each hydrogen on an anion near its face. That potential, with D3's dispersion, laid the sheet on the film and set the stack's height. Then r²SCAN+rVV10 relaxed its atoms for up to about eight steps at Γ, and r²SCAN at one other k-point lined up the sheet and the film's middle by the potentials at their atoms. The insulator's edges are medians over 6 cells of the glass alone, which PET-MAD quenched and r²SCAN relaxed. They are from PBE0 with 1/ε∞ of exact exchange, in one snapshot of PET-MAD's zero-point and 300 K vibrations. The sheet is cut from the 2H crystal, as r²SCAN+rVV10 relaxes that. Its edges are the free sheet's in HSE06, each moved as spin–orbit coupling moves r²SCAN's. The code is our DFT code, but for the crystal, the spin–orbit shifts and the glass's ε∞, which are VASP's.", "check_against_measurements": {"summary": "This method failed its check, against 20 barriers for holes by photoemission on MoS₂ and WS₂ of one or more layers. A change of insulator was 1.31 eV off (root mean square), where 0.5 was allowed and predicting no change gives 1.28. The values were 1.0 eV off, and the worst, one each of TiO₂ and ZnO, 2.5 eV. Three changes of channel on silica were 0.95 eV off, against 0.57. Six conduction edges by internal photoemission were from 0.4 eV too low to 1.4 eV too high. These figures are from before hydrogen was tethered to the anions in the melt. The channel's gap, which the barrier for electrons subtracts, is unchecked, as are the density, the permittivity and the bonds.", "properties": {}}, "caveats": ["The barriers rest on the dipoles of the film's faces, which the potential and the assumed amount of hydrogen set, and the standard errors leave that out. The potential feels no long-range field, and nothing keeps a film unpolarised. So a stack's barriers are for the film's middle, between faces whose own can differ by 2 eV. An insulator that is grown on a sheet may meet it quite differently, and its screening of the sheet's gap isn't included.", "A stack has a gap if r²SCAN gives it over 0.3 eV at its one k-point. The others are averaged in, and the mean is unsound if they are the majority.", "By our own rule, a cell is partly crystallised if its cations' strongest Bragg peak is over half a perfect crystal's. Glassy ones have 0.15 to 0.4 of it, and some lie between.", "The hybrid's gaps of these glasses can miss those of real films by about 2 eV either way. Silica's is 9.9 eV against a measured 8.9 (Afanas'ev and Stesmans, 2000).", "The quick quench leaves defects in some films, such as molecules of water, or silicon with under four anions."], "against_photoemission": "This very pair wasn't compared. In the check's Al₂O₃ on monolayer MoS₂, the insulator's conduction edge over the channel's valence edge is 0.31 eV above one group's measured value, and the barrier for holes is 0.61 eV below one group's measured value. In the check's Al₂O₃ on multilayer MoS₂, the barrier for holes is within 0.1 eV of the median of 2 series of measurements (whose values span 0.0 eV). This design may miss by another amount.", "this_stack": {"electron_barrier_ev": 2.451, "hole_barrier_ev": 2.505, "r2scan_gap_at_one_k_point_ev": 2.127}, "mean_of_all_stacks": {"electron_barrier_ev": 2.237, "hole_barrier_ev": 2.722, "percent_with_a_gap": 100.0}, "partly_crystallised": false, "strongest_bragg_peak_of_the_cations": 0.176, "closest_pair_across_without_hydrogen": {"atoms": "S–O", "angstrom": 2.99}, "hydrogens_on_no_anion": 0, "oxygens_with_two_or_more_hydrogens": 0, "quench_ps": 14.7, "structure_from_learned_potential": {"lattice_angstrom": [[11.0, 0.0, 0.0], [-5.5, 9.526, 0.0], [0.0, 0.0, 26.525]], "sites_fractional": [["Mo", 0.1638, 0.6615, 0.0599], ["S", 0.8307, 0.3286, 0.0017], ["S", 0.8313, 0.3282, 0.1189], ["Mo", 0.3326, 0.9963, 0.0595], ["S", 0.9969, 0.6611, 0.0014], ["S", 0.9974, 0.662, 0.1185], ["Mo", 0.1648, 0.1649, 0.0591], ["S", 0.8308, 0.8288, 0.0012], ["S", 0.8318, 0.8302, 0.1186], ["Mo", 0.3313, 0.495, 0.0594], ["S", 0.9973, 0.1626, 0.0009], ["S", 0.9982, 0.1631, 0.1183], ["Mo", 0.4986, 0.8281, 0.06], ["S", 0.1639, 0.4953, 0.0011], ["S", 0.1646, 0.4953, 0.1183], ["Mo", 0.497, 0.3281, 0.0604], ["S", 0.1648, 0.9961, 0.0011], ["S", 0.1653, 0.9992, 0.1166], ["Mo", 0.6645, 0.6622, 0.0602], ["S", 0.3325, 0.3297, 0.0009], ["S", 0.3306, 0.3297, 0.1183], ["Mo", 0.8317, 0.996, 0.0599], ["S", 0.4987, 0.6621, 0.001], ["S", 0.4966, 0.6604, 0.1181], ["Mo", 0.6648, 0.1622, 0.0602], ["S", 0.3315, 0.8283, 0.0013], ["S", 0.3315, 0.8288, 0.1185], ["Mo", 0.8313, 0.4945, 0.0605], ["S", 0.499, 0.163, 0.0015], ["S", 0.498, 0.162, 0.1187], ["Mo", 0.9969, 0.8284, 0.0596], ["S", 0.6647, 0.4942, 0.0029], ["S", 0.6643, 0.4954, 0.1191], ["Mo", 0.9973, 0.3284, 0.0598], ["S", 0.665, 0.9958, 0.0015], ["S", 0.6651, 0.9955, 0.1186], ["O", 0.2452, 0.1984, 0.356], ["Al", 0.9363, 0.5517, 0.7802], ["Al", 0.74, 0.6217, 0.2848], ["O", 0.6039, 0.1889, 0.465], ["Al", 0.6959, 0.2453, 0.406], ["Al", 0.1006, 0.5693, 0.4069], ["Al", 0.0707, 0.0888, 0.3281], ["Al", 0.6556, 0.0496, 0.5884], ["Al", 0.255, 0.0499, 0.3815], ["Al", 0.3336, 0.659, 0.7128], ["O", 0.3305, 0.3916, 0.6195], ["O", 0.3935, 0.4871, 0.5208], ["O", 0.6497, 0.34, 0.3636], ["O", 0.4473, 0.3412, 0.4471], ["O", 0.2674, 0.9124, 0.7394], ["O", 0.0465, 0.7722, 0.2979], ["O", 0.8298, 0.1571, 0.6026], ["O", 0.6193, 0.9826, 0.5283], ["Al", 0.3763, 0.8668, 0.4149], ["O", 0.1028, 0.3476, 0.5671], ["O", 0.911, 0.5909, 0.7179], ["O", 0.9087, 0.3669, 0.7753], ["O", 0.3674, 0.1968, 0.7412], ["O", 0.1207, 0.4427, 0.3689], ["Al", 0.0013, 0.2524, 0.6262], ["O", 0.5777, 0.1628, 0.2779], ["O", 0.4963, 0.332, 0.8317], ["O", 0.0586, 0.0362, 0.2675], ["O", 0.5935, 0.8942, 0.32], ["Y", 0.9746, 0.2826, 0.4933], ["O", 0.9997, 0.6062, 0.3657], ["O", 0.9591, 0.7616, 0.4353], ["O", 0.8359, 0.9425, 0.6834], ["Y", 0.0417, 0.6228, 0.6521], ["Al", 0.5156, 0.0182, 0.3169], ["Al", 0.7384, 0.9926, 0.362], ["Al", 0.1985, 0.7907, 0.2651], ["O", 0.8672, 0.0576, 0.4935], ["O", 0.6432, 0.6444, 0.7989], ["O", 0.1798, 0.5282, 0.7408], ["Y", 0.6068, 0.5039, 0.3914], ["O", 0.4109, 0.0548, 0.5451], ["Al", 0.5106, 0.5227, 0.6505], ["O", 0.5574, 0.7655, 0.2215], ["Al", 0.2701, 0.0369, 0.5041], ["Al", 0.7286, 0.556, 0.573], ["O", 0.2851, 0.6905, 0.3952], ["O", 0.4525, 0.613, 0.6898], ["O", 0.4821, 0.93, 0.6135], ["Y", 0.9926, 0.9853, 0.4535], ["Al", 0.9198, 0.6145, 0.4719], ["O", 0.2988, 0.098, 0.6374], ["O", 0.1239, 0.6026, 0.2654], ["Al", 0.5267, 0.6574, 0.5419], ["O", 0.6813, 0.5971, 0.8899], ["Al", 0.278, 0.4673, 0.5709], ["O", 0.1394, 0.8579, 0.2154], ["O", 0.7692, 0.4618, 0.8123], ["Al", 0.7407, 0.5025, 0.6857], ["O", 0.0469, 0.5607, 0.468], ["Al", 0.3054, 0.5575, 0.3598], ["O", 0.322, 0.9199, 0.4686], ["O", 0.1221, 0.2521, 0.4456], ["Al", 0.7049, 0.3184, 0.3022], ["Al", 0.6918, 0.9215, 0.4732], ["O", 0.5631, 0.5142, 0.3024], ["O", 0.168, 0.75, 0.5803], ["O", 0.478, 0.0814, 0.6852], ["Al", 0.4349, 0.3555, 0.5112], ["O", 0.0701, 0.2214, 0.7789], ["O", 0.7994, 0.4949, 0.6216], ["Y", 0.6587, 0.7737, 0.7288], ["O", 0.3522, 0.6073, 0.2983], ["O", 0.2647, 0.7076, 0.6627], ["Al", 0.0421, 0.7976, 0.5633], ["O", 0.0661, 0.9486, 0.3674], ["Al", 0.2832, 0.3004, 0.4161], ["O", 0.2711, 0.0204, 0.8307], ["Al", 0.2463, 0.2063, 0.6025], ["O", 0.9317, 0.1238, 0.345], ["Al", 0.5129, 0.2529, 0.6998], ["O", 0.6025, 0.4056, 0.5379], ["Al", 0.5012, 0.0139, 0.4934], ["O", 0.8858, 0.6535, 0.536], ["O", 0.6287, 0.1977, 0.6043], ["O", 0.0942, 0.9368, 0.5233], ["O", 0.3694, 0.9823, 0.3659], ["O", 0.4688, 0.8252, 0.7418], ["O", 0.5541, 0.1275, 0.785], ["O", 0.7742, 0.9167, 0.4124], ["O", 0.6844, 0.3426, 0.7211], ["O", 0.8248, 0.9725, 0.7762], ["O", 0.8739, 0.2949, 0.418], ["O", 0.378, 0.6566, 0.574], ["O", 0.0798, 0.0101, 0.71], ["O", 0.821, 0.7553, 0.2416], ["O", 0.6429, 0.7551, 0.4975], ["Al", 0.1839, 0.8668, 0.7989], ["O", 0.3844, 0.4774, 0.3895], ["Al", 0.411, 0.1713, 0.8054], ["O", 0.972, 0.4057, 0.6361], ["Al", 0.7203, 0.2989, 0.7802], ["O", 0.3775, 0.8669, 0.2757], ["Al", 0.447, 0.0781, 0.6125], ["Al", 0.4762, 0.7724, 0.2752], ["Al", 0.2527, 0.0471, 0.7041], ["O", 0.5415, 0.3808, 0.6578], ["O", 0.8854, 0.3512, 0.3122], ["O", 0.7917, 0.6778, 0.3482], ["Al", 0.4591, 0.9778, 0.7386], ["O", 0.7551, 0.4753, 0.452], ["Al", 0.9786, 0.9537, 0.65], ["Al", 0.9535, 0.2915, 0.3605], ["Al", 0.9668, 0.7548, 0.3675], ["Al", 0.0497, 0.3561, 0.7457], ["O", 0.6095, 0.6143, 0.5918], ["O", 0.066, 0.1217, 0.6186], ["Al", 0.6933, 0.3464, 0.4993], ["Al", 0.6382, 0.499, 0.8357], ["O", 0.2379, 0.0898, 0.4436], ["O", 0.9973, 0.232, 0.6958], ["O", 0.6652, 0.1063, 0.3652], ["Al", 0.9606, 0.074, 0.7303], ["Al", 0.8108, 0.33, 0.601], ["O", 0.0626, 0.7, 0.8098], ["Al", 0.3289, 0.7699, 0.6021], ["O", 0.54, 0.9198, 0.4416], ["O", 0.6856, 0.624, 0.6877], ["O", 0.2975, 0.2057, 0.5395], ["O", 0.8287, 0.3517, 0.5346], ["Al", 0.9638, 0.539, 0.3024], ["O", 0.7963, 0.4958, 0.276], ["O", 0.9876, 0.8139, 0.6242], ["Al", 0.9974, 0.8659, 0.251], ["H", 0.6539, 0.7865, 0.2215], ["H", 0.4802, 0.5147, 0.2908], ["H", 0.191, 0.9201, 0.1878], ["H", 0.1978, 0.5775, 0.2736], ["H", 0.8391, 0.0006, 0.8109], ["H", 0.1033, 0.22, 0.8121], ["H", 0.6578, 0.7027, 0.8284], ["H", 0.6781, 0.561, 0.923]]}, "structure_after_r2scan": {"lattice_angstrom": [[11.0, 0.0, 0.0], [-5.5, 9.526, 0.0], [0.0, 0.0, 26.525]], "sites_fractional": [["Mo", 0.1449, 0.6499, 0.0588], ["S", 0.8113, 0.3166, 0.0002], ["S", 0.812, 0.3157, 0.1182], ["Mo", 0.3124, 0.9831, 0.0584], ["S", 0.9776, 0.6489, 0.0], ["S", 0.9786, 0.6502, 0.1179], ["Mo", 0.1452, 0.1514, 0.0578], ["S", 0.811, 0.8158, 0.9998], ["S", 0.8118, 0.817, 0.1177], ["Mo", 0.3121, 0.4833, 0.0582], ["S", 0.9776, 0.1502, 0.9994], ["S", 0.9788, 0.1501, 0.1173], ["Mo", 0.4788, 0.8159, 0.0588], ["S", 0.1447, 0.4834, 0.9998], ["S", 0.1455, 0.4831, 0.1175], ["Mo", 0.4775, 0.3153, 0.0592], ["S", 0.1449, 0.9827, 0.9994], ["S", 0.145, 0.9858, 0.1158], ["Mo", 0.6448, 0.65, 0.0592], ["S", 0.313, 0.3171, 0.9994], ["S", 0.3108, 0.3166, 0.1174], ["Mo", 0.8118, 0.9831, 0.0586], ["S", 0.4794, 0.65, 0.9996], ["S", 0.4772, 0.6485, 0.1174], ["Mo", 0.645, 0.1496, 0.059], ["S", 0.312, 0.8159, 0.9998], ["S", 0.3125, 0.8162, 0.1176], ["Mo", 0.8123, 0.4828, 0.0595], ["S", 0.4789, 0.1499, 0.9999], ["S", 0.4779, 0.1488, 0.118], ["Mo", 0.9775, 0.8158, 0.0585], ["S", 0.645, 0.4818, 0.0016], ["S", 0.6445, 0.4827, 0.1183], ["Mo", 0.9781, 0.3164, 0.0587], ["S", 0.645, 0.9832, 1.0], ["S", 0.6453, 0.9825, 0.1178], ["O", 0.2514, 0.2008, 0.3562], ["Al", 0.9421, 0.5545, 0.7805], ["Al", 0.7458, 0.6245, 0.2852], ["O", 0.6093, 0.193, 0.4649], ["Al", 0.7008, 0.247, 0.4058], ["Al", 0.1068, 0.5724, 0.4074], ["Al", 0.077, 0.0922, 0.3284], ["Al", 0.6608, 0.0544, 0.5889], ["Al", 0.2601, 0.0519, 0.3818], ["Al", 0.3375, 0.6622, 0.7132], ["O", 0.3351, 0.395, 0.6198], ["O", 0.3995, 0.4917, 0.5212], ["O", 0.6553, 0.3421, 0.3635], ["O", 0.4531, 0.3442, 0.4477], ["O", 0.2713, 0.9158, 0.7396], ["O", 0.0522, 0.775, 0.2981], ["O", 0.8349, 0.1613, 0.603], ["O", 0.626, 0.9884, 0.5285], ["Al", 0.3823, 0.8694, 0.4153], ["O", 0.1082, 0.3504, 0.5672], ["O", 0.9162, 0.594, 0.7182], ["O", 0.912, 0.3691, 0.7755], ["O", 0.3711, 0.1995, 0.7412], ["O", 0.1264, 0.4456, 0.3694], ["Al", 0.0064, 0.2563, 0.6266], ["O", 0.5828, 0.1652, 0.2778], ["O", 0.5024, 0.3355, 0.8316], ["O", 0.0656, 0.0392, 0.2679], ["O", 0.599, 0.896, 0.3198], ["Y", 0.9804, 0.2862, 0.4935], ["O", 0.0068, 0.6098, 0.3658], ["O", 0.9671, 0.7659, 0.4357], ["O", 0.8398, 0.9474, 0.6834], ["Y", 0.0464, 0.6272, 0.6523], ["Al", 0.5215, 0.0201, 0.3165], ["Al", 0.7431, 0.9945, 0.3621], ["Al", 0.2041, 0.7928, 0.2656], ["O", 0.8736, 0.0614, 0.4941], ["O", 0.6444, 0.6466, 0.7992], ["O", 0.1839, 0.5317, 0.7414], ["Y", 0.6115, 0.5057, 0.3916], ["O", 0.4174, 0.0604, 0.545], ["Al", 0.5155, 0.5265, 0.6513], ["O", 0.5634, 0.766, 0.2216], ["Al", 0.2759, 0.0415, 0.5042], ["Al", 0.7338, 0.5602, 0.5735], ["O", 0.2915, 0.693, 0.3961], ["O", 0.4564, 0.6165, 0.6899], ["O", 0.4869, 0.9345, 0.6135], ["Y", 0.9978, 0.9902, 0.4538], ["Al", 0.9253, 0.6181, 0.4723], ["O", 0.3026, 0.101, 0.6373], ["O", 0.1285, 0.605, 0.2657], ["Al", 0.532, 0.6621, 0.5426], ["O", 0.6844, 0.5982, 0.8906], ["Al", 0.2832, 0.4715, 0.5713], ["O", 0.146, 0.8607, 0.2156], ["O", 0.7747, 0.467, 0.8122], ["Al", 0.7456, 0.5063, 0.6862], ["O", 0.0512, 0.5627, 0.4682], ["Al", 0.3114, 0.56, 0.3604], ["O", 0.3279, 0.9245, 0.4685], ["O", 0.1259, 0.254, 0.4452], ["Al", 0.7107, 0.3202, 0.3022], ["Al", 0.6976, 0.9257, 0.4739], ["O", 0.5691, 0.5209, 0.303], ["O", 0.1736, 0.7557, 0.5807], ["O", 0.4816, 0.0849, 0.6855], ["Al", 0.4407, 0.3601, 0.5117], ["O", 0.0735, 0.2245, 0.7793], ["O", 0.8038, 0.4985, 0.622], ["Y", 0.6628, 0.7778, 0.7289], ["O", 0.3557, 0.6098, 0.2987], ["O", 0.2694, 0.711, 0.6629], ["Al", 0.047, 0.8024, 0.5637], ["O", 0.0715, 0.9512, 0.3674], ["Al", 0.2883, 0.3017, 0.4166], ["O", 0.2751, 0.0237, 0.8306], ["Al", 0.2502, 0.21, 0.6025], ["O", 0.937, 0.126, 0.3451], ["Al", 0.5174, 0.2566, 0.7003], ["O", 0.6084, 0.4101, 0.5381], ["Al", 0.5071, 0.0184, 0.4936], ["O", 0.891, 0.6575, 0.5363], ["O", 0.6341, 0.2023, 0.6051], ["O", 0.0998, 0.9413, 0.5235], ["O", 0.3742, 0.9839, 0.366], ["O", 0.4731, 0.8288, 0.7419], ["O", 0.5582, 0.1313, 0.7849], ["O", 0.7794, 0.9207, 0.413], ["O", 0.6885, 0.3468, 0.7218], ["O", 0.8293, 0.9741, 0.7766], ["O", 0.8782, 0.2961, 0.4182], ["O", 0.3831, 0.6607, 0.5746], ["O", 0.084, 0.0139, 0.7102], ["O", 0.8273, 0.7588, 0.2422], ["O", 0.6501, 0.7602, 0.4987], ["Al", 0.1877, 0.87, 0.7992], ["O", 0.3896, 0.4789, 0.39], ["Al", 0.4145, 0.1749, 0.8056], ["O", 0.9777, 0.41, 0.6361], ["Al", 0.7242, 0.3031, 0.7808], ["O", 0.3835, 0.8692, 0.2754], ["Al", 0.452, 0.0827, 0.6127], ["Al", 0.4816, 0.7733, 0.2753], ["Al", 0.2567, 0.0502, 0.704], ["O", 0.5454, 0.3841, 0.6584], ["O", 0.8913, 0.3539, 0.3129], ["O", 0.7979, 0.6801, 0.3486], ["Al", 0.4634, 0.9814, 0.7387], ["O", 0.7606, 0.4796, 0.4521], ["Al", 0.9821, 0.9573, 0.6502], ["Al", 0.9595, 0.294, 0.3611], ["Al", 0.9727, 0.7576, 0.3681], ["Al", 0.0539, 0.3593, 0.7461], ["O", 0.6145, 0.6179, 0.5925], ["O", 0.0702, 0.1251, 0.6187], ["Al", 0.6988, 0.3506, 0.4994], ["Al", 0.6431, 0.5031, 0.8356], ["O", 0.2438, 0.0944, 0.4437], ["O", 0.0027, 0.2356, 0.696], ["O", 0.6704, 0.1088, 0.3648], ["Al", 0.9646, 0.0775, 0.7309], ["Al", 0.8162, 0.3343, 0.6014], ["O", 0.0687, 0.7028, 0.8101], ["Al", 0.3338, 0.7739, 0.6025], ["O", 0.5461, 0.9237, 0.442], ["O", 0.6904, 0.6278, 0.6884], ["O", 0.3026, 0.2102, 0.5397], ["O", 0.8338, 0.3557, 0.5348], ["Al", 0.969, 0.5413, 0.3027], ["O", 0.8018, 0.4983, 0.2764], ["O", 0.9918, 0.8175, 0.6246], ["Al", 0.0036, 0.8686, 0.2516], ["H", 0.6599, 0.7871, 0.2227], ["H", 0.4839, 0.5107, 0.289], ["H", 0.2015, 0.9272, 0.1898], ["H", 0.2025, 0.5798, 0.274], ["H", 0.8415, 0.9981, 0.8116], ["H", 0.1004, 0.2209, 0.8134], ["H", 0.656, 0.7046, 0.8284], ["H", 0.6736, 0.5554, 0.923]]}, "definitions": "The barrier for holes is the channel's valence edge less the insulator's, and that for electrons is the insulator's conduction edge less the channel's. By our own rule, the glass's valence edge passes over one filled level for every 20 anions, which in oxides usually puts it 0.2 to 0.7 eV under the highest, and with nitrogen can put it further. Its conduction edge passes over up to as many empty levels that are spread over fewer than ten atoms.", "run_times": ["r²SCAN and HSE06 on the channel in our DFT code, 2 runs (3 to 12 atoms): 8 to 30 s each on 16 vCPUs (AMD EPYC, Intel Xeon).", "melt, quench and vibrations of the glass with PET-MAD, 6 runs (120 atoms): 1,290 to 1,602 s each on 4 vCPUs (Intel Xeon).", "r²SCAN relaxation of the glass in our DFT code, 6 runs (120 atoms): 128 to 296 s each on 16 vCPUs (AMD EPYC, Intel Xeon).", "levels of the glass in our DFT code, once with HSE06 and twice with dielectric-dependent PBE0, 6 runs (120 atoms): 147 to 430 s each on 16 vCPUs (AMD EPYC, Intel Xeon).", "melt and quench of the film with PET-MAD, 16 runs (142 atoms): 984 to 2,576 s each on 4 vCPUs (AMD EPYC, Intel Xeon).", "relaxation of the sheet on the film with PET-MAD and D3, 16 runs (178 atoms): 460 to 798 s each on 4 vCPUs (AMD EPYC, Intel Xeon).", "r²SCAN+rVV10 relaxation of the stack in our DFT code, 16 runs (178 atoms): 43 to 178 s each on 16 vCPUs (AMD EPYC, Intel Xeon)."]}